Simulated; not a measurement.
{"material": "amorphous Hf₀.₈Ti₀.₂O₂ on 4H-SiC", "family": "amorphous insulators on GaN and silicon carbide", "design": {"channel": "4H-SiC", "host": "Hf", "guest": "Ti", "share": 0.2, "nitrogen": 0}, "what": "one cell of amorphous Hf₀.₈Ti₀.₂O₂", "formula": "Hf28Ti7O70", "method": "Quenched from the melt with the learned potential PET-MAD, which also gave the vibrations, and relaxed with its cell in r²SCAN (our DFT code). The gap with vibrations is from one snapshot, so its difference from the gap at rest is noisy. A gap is at Γ. It passes over one filled level for every 20 anions, and up to as many empty ones that are spread over fewer than ten atoms. The optical permittivity is from r²SCAN in VASP.", "check_against_measurements": {"summary": "Barriers for holes were compared with 18 photoemission values from three groups, mostly of simple oxides on GaN. A change of insulator within one group's values was 0.63 eV off, against 1.03 eV for predicting no change, but among the metal oxides alone it was hardly better than predicting no change. Barriers for electrons failed the same check (1.6 eV off, no better than no change), and oxynitrides, the interface's own dipole and the other properties are unchecked.", "properties": {"barrier for holes": {"bar": "missed, with an error in a change of 0.63 eV, where 0.5 was allowed and predicting no change gives 1.03", "least_change_taken_as_resolved": "0.65 eV"}}, "failed": {"barrier for electrons": "an error in a change of 1.63 eV, against a bar of 0.50 and 1.60 for predicting no change"}}, "known_limit": "Against 12 measured cases on GaN and SiC, ten of this method's conduction edges were within about 0.8 eV, as often high as low. MgO's was about 3 eV too low, and that of an oxide of Al and Ti 1.5 eV too high. So a change in the barrier for electrons between insulators was no better than predicting none.", "caveats": ["By our own rule, a cell is partly crystallised if its cations' strongest Bragg peak is over half a perfect crystal's. Glassy ones have 0.15 to 0.4 of it, and some lie between.", "The hybrid's gaps of these glasses can miss those of real films by about 2 eV either way. Silica's is 9.9 eV against a measured 8.9 (Afanas'ev and Stesmans, 2000), and MgO's barriers on GaN are 2.3 eV for holes and 0.1 for electrons, against a measured 1.2 and 2.8 (Supardan and colleagues, 2019)."], "quench_ps": 13.8, "partly_crystallised": false, "density_g_cm3": 7.576, "optical_permittivity_zz": 4.064, "gap_ev": {"r2scan": 3.82, "hse06": 5.071, "dielectric_dependent_pbe0": 5.806, "dielectric_dependent_pbe0_with_vibrations": 5.443}, "cations": {"Hf": {"anions_around": 6.607, "median_bond_angstrom": 2.114}, "Ti": {"anions_around": 5.286, "median_bond_angstrom": 1.942}}, "largest_force_left_ev_angstrom": 0.029, "structure_from_learned_potential": {"lattice_angstrom": [[11.308, 0.0, 0.0], [0.0, 11.308, 0.0], [0.0, 0.0, 11.308]], "sites_fractional": [["O", 0.8045, 0.9004, 0.5148], ["Hf", 0.6216, 0.5673, 0.7041], ["Hf", 0.3435, 0.6659, 0.1397], ["O", 0.2988, 0.3254, 0.6907], ["Hf", 0.2757, 0.5943, 0.5547], ["O", 0.969, 0.3102, 0.6143], ["O", 0.856, 0.2625, 0.8501], ["Hf", 0.698, 0.4848, 0.4074], ["O", 0.1068, 0.9822, 0.6033], ["O", 0.7337, 0.7197, 0.7179], ["Hf", 0.4134, 0.002, 0.6476], ["O", 0.3146, 0.8797, 0.5584], ["O", 0.6857, 0.6494, 0.4897], ["Hf", 0.8637, 0.4097, 0.7172], ["O", 0.5308, 0.8387, 0.4385], ["O", 0.303, 0.7458, 0.9777], ["O", 0.3003, 0.4856, 0.2015], ["O", 0.2728, 0.6768, 0.7187], ["O", 0.4913, 0.3419, 0.1644], ["Hf", 0.3208, 0.3812, 0.0361], ["O", 0.6658, 0.2112, 0.0364], ["O", 0.2793, 0.2355, 0.1421], ["Hf", 0.4622, 0.3025, 0.7659], ["O", 0.5548, 0.8948, 0.7036], ["O", 0.3443, 0.2603, 0.3587], ["O", 0.3473, 0.964, 0.2915], ["O", 0.1585, 0.2889, 0.4826], ["Ti", 0.3271, 0.282, 0.5263], ["O", 0.3582, 0.6828, 0.4013], ["O", 0.6149, 0.9455, 0.9369], ["O", 0.4152, 0.5494, 0.0233], ["Hf", 0.8156, 0.7174, 0.2036], ["Ti", 0.2402, 0.8959, 0.93], ["Ti", 0.6323, 0.8238, 0.8112], ["O", 0.4224, 0.2736, 0.9422], ["O", 0.0876, 0.889, 0.3739], ["O", 0.4509, 0.1143, 0.7791], ["O", 0.9925, 0.4417, 0.8314], ["Ti", 0.5168, 0.6823, 0.453], ["O", 0.4746, 0.624, 0.598], ["Hf", 0.6152, 0.2242, 0.2035], ["O", 0.5278, 0.0671, 0.1406], ["O", 0.2116, 0.7413, 0.2355], ["O", 0.5375, 0.5569, 0.3425], ["O", 0.1432, 0.1016, 0.2633], ["O", 0.9589, 0.8232, 0.1793], ["Hf", 0.9958, 0.2715, 0.9887], ["Hf", 0.4243, 0.42, 0.3123], ["O", 0.7004, 0.8637, 0.2629], ["O", 0.4756, 0.7723, 0.1606], ["Hf", 0.0596, 0.6895, 0.3164], ["Hf", 0.1689, 0.8287, 0.6776], ["O", 0.8957, 0.0311, 0.3081], ["O", 0.7253, 0.4652, 0.8299], ["Hf", 0.8561, 0.1822, 0.3833], ["Ti", 0.9798, 0.9364, 0.4961], ["O", 0.7548, 0.2208, 0.5308], ["Hf", 0.5274, 0.1115, 0.9448], ["O", 0.9176, 0.5516, 0.6133], ["O", 0.4905, 0.2732, 0.5871], ["Hf", 0.3101, 0.0588, 0.1512], ["Ti", 0.6068, 0.2053, 0.4925], ["O", 0.9824, 0.813, 0.6191], ["O", 0.621, 0.2461, 0.8289], ["O", 0.7504, 0.5496, 0.2416], ["Hf", 0.0187, 0.9909, 0.1817], ["Hf", 0.1022, 0.161, 0.6096], ["O", 0.9588, 0.0995, 0.5134], ["O", 0.9754, 0.115, 0.0629], ["Hf", 0.3768, 0.6182, 0.8583], ["O", 0.7778, 0.2906, 0.2544], ["O", 0.1138, 0.8468, 0.8502], ["Hf", 0.6009, 0.8778, 0.1136], ["Hf", 0.6652, 0.9449, 0.4207], ["O", 0.9898, 0.2977, 0.3502], ["Hf", 0.027, 0.435, 0.4962], ["Hf", 0.1521, 0.3845, 0.7853], ["Hf", 0.2716, 0.8454, 0.391], ["O", 0.6986, 0.4487, 0.5987], ["O", 0.8991, 0.7215, 0.3932], ["O", 0.5527, 0.0529, 0.5293], ["O", 0.0998, 0.2083, 0.7737], ["Hf", 0.8485, 0.711, 0.5675], ["O", 0.7205, 0.7621, 0.0616], ["O", 0.3019, 0.9239, 0.7755], ["Hf", 0.1627, 0.27, 0.2829], ["O", 0.8709, 0.4626, 0.4058], ["O", 0.8519, 0.3743, 0.0477], ["O", 0.1657, 0.3155, 0.9585], ["O", 0.056, 0.3471, 0.1513], ["Hf", 0.9033, 0.4257, 0.2179], ["O", 0.3721, 0.015, 0.9875], ["O", 0.5409, 0.6976, 0.8416], ["O", 0.1162, 0.5315, 0.378], ["O", 0.1764, 0.9585, 0.0783], ["O", 0.4845, 0.4811, 0.7811], ["O", 0.6668, 0.1135, 0.3476], ["O", 0.2668, 0.4824, 0.8806], ["Ti", 0.7341, 0.3244, 0.9264], ["O", 0.9654, 0.5969, 0.1945], ["O", 0.2906, 0.1257, 0.5763], ["O", 0.1605, 0.7221, 0.5064], ["O", 0.5862, 0.3328, 0.3776], ["O", 0.3513, 0.4471, 0.4799], ["O", 0.1487, 0.4891, 0.6243]]}, "structure_after_r2scan": {"lattice_angstrom": [[11.747, 0.127, -0.261], [0.127, 10.993, -0.163], [-0.261, -0.163, 10.962]], "sites_fractional": [["O", 0.8056, 0.8843, 0.5344], ["Hf", 0.619, 0.5644, 0.7137], ["Hf", 0.359, 0.6631, 0.1737], ["O", 0.2951, 0.3166, 0.6912], ["Hf", 0.2903, 0.599, 0.5485], ["O", 0.9614, 0.2977, 0.5688], ["O", 0.8457, 0.2412, 0.8346], ["Hf", 0.6981, 0.4891, 0.378], ["O", 0.1098, 0.9601, 0.6014], ["O", 0.7296, 0.7113, 0.7178], ["Hf", 0.4132, 0.9847, 0.652], ["O", 0.3146, 0.8489, 0.5684], ["O", 0.6873, 0.6757, 0.4463], ["Hf", 0.8492, 0.3818, 0.6931], ["O", 0.5244, 0.8525, 0.4469], ["O", 0.3244, 0.7553, 0.9967], ["O", 0.3002, 0.4788, 0.2121], ["O", 0.2862, 0.6722, 0.7221], ["O", 0.4932, 0.3132, 0.172], ["Hf", 0.31, 0.3862, 0.0341], ["O", 0.6693, 0.2093, 0.0454], ["O", 0.2636, 0.2563, 0.1472], ["Hf", 0.4518, 0.3002, 0.7697], ["O", 0.5522, 0.8809, 0.7091], ["O", 0.3557, 0.2344, 0.359], ["O", 0.3399, 0.9705, 0.3116], ["O", 0.1606, 0.2879, 0.4746], ["Ti", 0.3212, 0.2639, 0.5195], ["O", 0.3637, 0.6855, 0.3804], ["O", 0.5971, 0.9471, 0.942], ["O", 0.4161, 0.5446, 0.0403], ["Hf", 0.8175, 0.7346, 0.1934], ["Ti", 0.2539, 0.9023, 0.9503], ["Ti", 0.636, 0.8189, 0.8244], ["O", 0.4147, 0.2775, 0.9471], ["O", 0.0859, 0.8922, 0.3677], ["O", 0.4445, 0.1056, 0.7858], ["O", 0.987, 0.4061, 0.8165], ["Ti", 0.5223, 0.6903, 0.4392], ["O", 0.4892, 0.6244, 0.5839], ["Hf", 0.6299, 0.2177, 0.2199], ["O", 0.5552, 0.0588, 0.1616], ["O", 0.2094, 0.741, 0.2247], ["O", 0.5319, 0.5486, 0.3247], ["O", 0.1338, 0.1277, 0.2635], ["O", 0.9575, 0.837, 0.174], ["Hf", 0.9945, 0.2797, 0.9663], ["Hf", 0.4285, 0.3994, 0.3174], ["O", 0.707, 0.8706, 0.2711], ["O", 0.4894, 0.7707, 0.1846], ["Hf", 0.0617, 0.6957, 0.2964], ["Hf", 0.1704, 0.8199, 0.6986], ["O", 0.8898, 0.0879, 0.2672], ["O", 0.7234, 0.4462, 0.8147], ["Hf", 0.8646, 0.1982, 0.4064], ["Ti", 0.976, 0.8946, 0.5017], ["O", 0.755, 0.2475, 0.5764], ["Hf", 0.519, 0.1164, 0.9617], ["O", 0.926, 0.5363, 0.6315], ["O", 0.4841, 0.2754, 0.5893], ["Hf", 0.2912, 0.0779, 0.1798], ["Ti", 0.6143, 0.2099, 0.5203], ["O", 0.9885, 0.7804, 0.625], ["O", 0.6078, 0.2375, 0.8336], ["O", 0.7497, 0.563, 0.2202], ["Hf", 0.0148, 0.0129, 0.1727], ["Hf", 0.1018, 0.1436, 0.5831], ["O", 0.9511, 0.0698, 0.5049], ["O", 0.9847, 0.1151, 0.0297], ["Hf", 0.3841, 0.6197, 0.8746], ["O", 0.7674, 0.3285, 0.2835], ["O", 0.1277, 0.8423, 0.8688], ["Hf", 0.5971, 0.8806, 0.1224], ["Hf", 0.6688, 0.9392, 0.4418], ["O", 0.9793, 0.3148, 0.3395], ["Hf", 0.0258, 0.4495, 0.4946], ["Hf", 0.1533, 0.3861, 0.7749], ["Hf", 0.2582, 0.849, 0.3936], ["O", 0.7113, 0.4879, 0.5791], ["O", 0.9188, 0.7453, 0.3979], ["O", 0.5664, 0.0559, 0.5526], ["O", 0.1019, 0.2042, 0.7444], ["Hf", 0.839, 0.6813, 0.5594], ["O", 0.7216, 0.7761, 0.0481], ["O", 0.3031, 0.9237, 0.7866], ["Hf", 0.1487, 0.3148, 0.2746], ["O", 0.8719, 0.5117, 0.4116], ["O", 0.8454, 0.3673, 0.0416], ["O", 0.1638, 0.3156, 0.9463], ["O", 0.0464, 0.3648, 0.132], ["Hf", 0.8997, 0.4386, 0.2096], ["O", 0.3713, 0.03, 0.0193], ["O", 0.5477, 0.6914, 0.8524], ["O", 0.0975, 0.5056, 0.3398], ["O", 0.1788, 0.9665, 0.0903], ["O", 0.4808, 0.4815, 0.7826], ["O", 0.6916, 0.117, 0.3812], ["O", 0.2622, 0.4931, 0.8809], ["Ti", 0.7336, 0.3058, 0.9199], ["O", 0.9543, 0.6079, 0.1753], ["O", 0.2887, 0.1059, 0.5657], ["O", 0.162, 0.6991, 0.4746], ["O", 0.5868, 0.3283, 0.3925], ["O", 0.3437, 0.4402, 0.4753], ["O", 0.1559, 0.4981, 0.6167]]}, "run_times": ["r²SCAN and HSE06 on the channel's crystal in our DFT code (8 atoms): 8 s on 16 vCPUs (Intel Xeon).", "melt, quench and vibrations of the glass with PET-MAD, 6 runs (105 atoms): 1,038 to 2,885 s each on 4 vCPUs (AMD EPYC, Intel Xeon).", "r²SCAN relaxation of the glass in our DFT code, 6 runs (105 atoms): 262 to 854 s each on 16 vCPUs (AMD EPYC, Intel Xeon).", "levels of the glass in our DFT code, once with HSE06 and twice with dielectric-dependent PBE0, 6 runs (105 atoms): 416 to 771 s each on 16 vCPUs (AMD EPYC, Intel Xeon).", "melt and quench of the insulator on the channel with PET-MAD, 10 runs (270 atoms): 1,219 to 1,654 s each on 16 vCPUs (AMD EPYC).", "r²SCAN relaxation of the stack in our DFT code, 10 runs (366 atoms): 202 to 742 s each on 16 vCPUs (AMD EPYC, Intel Xeon)."]}